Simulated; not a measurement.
{"formula": "Ce3ScO4Br4", "space_group": "Amm2", "property": "band gap", "method": {"name": "HSE06, without phonons or spin–orbit coupling", "program": "dft", "known_error": "We have no test on such magnets, and in our tests on 44 magnetic insulators of 3d metals HSE06 missed the measured gap by 0.7 eV on average."}, "notes": ["Whether the gap is direct is judged in the zone of the magnetic cell, which is twice as large as the crystal's primitive cell and folds its bands.", "The remaining notes are on the crystal's structure and ground state.", "r²SCAN leaves the 4f electron of trivalent Ce at the Fermi level, which can make an insulator a metal. A partly filled 4f shell has several states in r²SCAN, and a calculation can end in one that is up to 0.1 eV per atom above the lowest.", "r²SCAN+rVV10 can choose the wrong magnetic order, or give one to a crystal that really has none."], "caution": "The crystal's structure or ground state is in some doubt; see the notes after the results.", "values": {"band_gap_eV": 3.41, "gap_type": "direct", "least_direct_gap_eV": 3.41}, "structure": {"cell": {"a": 3.95, "b": 7.918, "c": 15.575}, "sites": [["Ce", "2a", 0, 0, 0], ["Ce", "4e", 0.5, 0.2493, 0.1623], ["Sc", "2a", 0, 0, 0.5289], ["O", "2b", 0.5, 0, 0.0814], ["O", "2b", 0.5, 0, 0.5828], ["O", "4d", 0, 0.2364, 0.5819], ["Br", "2a", 0, 0, 0.2563], ["Br", "2a", 0, 0, 0.7644], ["Br", "4e", 0.5, 0.2348, 0.4109]], "relaxed_in": "r²SCAN+rVV10", "starting_structure": "a calculated one, made by putting other elements into a structure from the Materials Project or the Crystallography Open Database and relaxing it with the learned potential PET-OMat"}, "ground_state": {"method": "r²SCAN+rVV10", "program": "dft", "energy_above_hull_meV_per_atom": 47, "band_gap_eV": 0.69, "magnetic_order": "antiferromagnetic", "kind_of_order_is_decided_in_this_method": false}, "notes_on_the_results": {"notes": ["The remaining notes are on the crystal's structure and ground state.", "The crystal's relaxation moved far from the starting structure.", "The crystal's strongest bonds, judged by their lengths, formed layers before its relaxation, and now form a three-dimensional network.", "The magnetic order is undecided, since the states that were compared may fill their orbitals differently."]}, "run_times": {"this_property": ["HSE06 single point with band energies (24 atoms, 3×3×3 k-mesh, bands at 7 k-points, spin-polarised): 54 min on 16 vCPUs (Intel Xeon)."]}}